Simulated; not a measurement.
{"formula": "AgPdSn2F11", "space_group": "C2/m", "property": "lattice thermal conductivity", "of": {"temperature_K": 300}, "method": {"name": "harmonic phonons by finite displacements in r²SCAN", "program": "Our DFT code for the forces and phonopy 4.13 for the interpolation, with our own scripts for the force constants and sums", "known_error": "In our tests of r²SCAN, 11 of 136 crystals with a measured structure had an imaginary mode, and in 7 crystals whose lowest mode was at 20i to 73i cm⁻¹, VASP's lay within 9 cm⁻¹ of it."}, "notes": ["The values leave out spin–orbit coupling.", "The remaining notes are on the crystal's structure and ground state.", "r²SCAN can choose the wrong magnetic order, or give one to a crystal that really has none."], "caution": "Some of these results are doubtful; see the notes after them.", "values": {"conductivity_W_per_m_K": null}, "structure": {"cell": {"a": 9.207, "b": 6.917, "c": 7.738, "beta": 114.21}, "sites": [["Ag", "2a", 0, 0, 0], ["Pd", "2c", 0, 0, 0.5], ["Sn", "4i", 0.491, 0, 0.7629], ["F", "2d", 0, 0.5, 0.5], ["F", "4g", 0, 0.336, 0], ["F", "4i", 0.2587, 0, 0.666], ["F", "4i", 0.2802, 0, 0.1246], ["F", "8j", 0.0234, 0.215, 0.3084]], "relaxed_in": "r²SCAN", "starting_structure": "a calculated one from the Open Quantum Materials Database"}, "ground_state": {"method": "r²SCAN", "program": "our DFT code", "energy_above_hull_meV_per_atom": 23, "magnetic_order": "antiferromagnetic"}, "notes_on_the_results": {"notes": ["No conductivity was calculated, since the Boltzmann equation needs every phonon to be real.", "There are imaginary modes at 4 of the 6 wavevectors that were calculated. The lowest calculated mode is 38i cm⁻¹ at Γ. It has 100% of its kinetic energy on F. F moves furthest. So the crystal would distort at 0 K, unless zero-point motion prevents it. Heat can make such a structure stable, which harmonic phonons can't show.", "The remaining notes are on the crystal's structure and ground state.", "Without a U, the gap in r²SCAN of a compound with moments on an open d shell can be several times too narrow."]}, "run_times": {"this_property": ["Our DFT code, r²SCAN single point, 128 runs (spin-polarised): from 49 s (30 atoms, 144 k-points) to 6.8 min (60 atoms, 72 k-points) on 16 vCPUs, summing to 6.9 h.", "Our DFT code, PBEsol+U single point (30 atoms, 30 k-points, spin-polarised): 32 s on 4 vCPUs (AMD EPYC).", "Our DFT code, PBEsol+U single point, 2 runs (30 atoms, spin-polarised): 26 s (96 k-points) and 33 s (120 k-points) on 16 vCPUs (AMD EPYC).", "Our DFT code, PBEsol+U relaxation (30 atoms, 50 k-points, spin-polarised, 7 steps): 35 s on 16 vCPUs (AMD EPYC).", "Our DFT code, PBEsol+U single point with band energies, 3 runs (30 atoms, 96 k-points, spin-polarised): from 23 s (bands at 15 k-points) to 2.0 min (bands at 105 k-points) on 16 vCPUs (AMD EPYC), summing to 3.1 min.", "Our DFT code, PBEsol+U DFPT permittivity and Born charges with their ground state (30 atoms, 50 k-points, further k-points of its own for the field's response, spin-polarised): 2.9 min on 16 vCPUs (AMD EPYC).", "phonopy, phonon spectrum and thermal properties from given force constants (15 atoms): 4 s on 4 vCPUs (AMD EPYC).", "phonopy, phonon density of states from given force constants (15 atoms): 3 s on 4 vCPUs (AMD EPYC).", "Together these used 113 vCPU-hours."]}}